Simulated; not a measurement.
{"material": "amorphous Sc₀.₇Ca₀.₃O₁.₃₅ on 4H-SiC", "family": "amorphous insulators on GaN and silicon carbide", "design": {"channel": "4H-SiC", "host": "Sc", "guest": "Ca", "share": 0.3, "nitrogen": 0}, "what": "one cell of amorphous Sc₀.₇Ca₀.₃O₁.₃₅", "formula": "Ca14Sc32O62", "method": "Quenched from the melt with the learned potential PET-MAD, which also gave the vibrations, and relaxed with its cell in r²SCAN (our DFT code). The gap with vibrations is from one snapshot, so its difference from the gap at rest is noisy. A gap is at Γ. It passes over one filled level for every 20 anions, and up to as many empty ones that are spread over fewer than ten atoms. Our DFT code is version 0.2.0, and VASP is version 6.6.1, in our patched build r10. PET-MAD gives forces in two ways, as the gradient of its energy and by a quicker direct prediction, which needn't agree with it. This cell was quenched with the gradient, and the glasses in the method's own check against measurements with the direct forces. The optical permittivity is from r²SCAN in VASP.", "check_against_measurements": {"summary": "Barriers for holes were compared with 18 photoemission values from three groups, mostly of simple oxides on GaN. A change of insulator within one group's values was 0.63 eV off, against 1.03 eV for predicting no change, but among the metal oxides alone it was hardly better than predicting no change. Barriers for electrons failed the same check (1.6 eV off, no better than no change), and oxynitrides, the interface's own dipole and the other properties are unchecked.", "properties": {"barrier for holes": {"bar": "missed, with an error in a change of 0.63 eV, where 0.5 was allowed and predicting no change gives 1.03", "least_change_taken_as_resolved": "0.65 eV"}}, "failed": {"barrier for electrons": "an error in a change of 1.63 eV, against a bar of 0.50 and 1.60 for predicting no change"}}, "known_limit": "Against 12 measured cases on GaN and SiC, ten of this method's conduction edges were within about 0.8 eV, as often high as low. MgO's was about 3 eV too low, and that of an oxide of Al and Ti 1.5 eV too high. So a change in the barrier for electrons between insulators was no better than predicting none.", "caveats": ["By our own rule, a cell is partly crystallised if its cations' strongest Bragg peak is over half a perfect crystal's. Glassy ones have 0.15 to 0.4 of it, and some lie between.", "The hybrid's gaps of these glasses can miss those of real films by about 2 eV either way. Silica's is 9.9 eV against a measured 8.9 (Afanas'ev and Stesmans, 2000), and MgO's barriers on GaN are 2.3 eV for holes and 0.1 for electrons, against a measured 1.2 and 2.8 (Supardan and colleagues, 2019)."], "quench_ps": 13.8, "partly_crystallised": false, "density_g_cm3": 3.314, "optical_permittivity_zz": 3.797, "gap_ev": {"r2scan": 3.951, "hse06": 5.034, "dielectric_dependent_pbe0": 5.904, "dielectric_dependent_pbe0_with_vibrations": 5.763}, "cations": {"Ca": {"anions_around": 5.5, "median_bond_angstrom": 2.335}, "Sc": {"anions_around": 5.406, "median_bond_angstrom": 2.081}}, "largest_force_left_ev_angstrom": 0.035, "structure_from_learned_potential": {"lattice_angstrom": [[11.468, 0.0, 0.0], [0.0, 11.468, 0.0], [0.0, 0.0, 11.468]], "sites_fractional": [["O", 0.8437, 0.8665, 0.5415], ["O", 0.9818, 0.0654, 0.0608], ["Ca", 0.1792, 0.0092, 0.4575], ["O", 0.0606, 0.6183, 0.6016], ["O", 0.5032, 0.0954, 0.9751], ["Sc", 0.0717, 0.1583, 0.9334], ["O", 0.7629, 0.1141, 0.9014], ["Sc", 0.6398, 0.9953, 0.9452], ["O", 0.5322, 0.2422, 0.3022], ["Sc", 0.4613, 0.8085, 0.8799], ["O", 0.3829, 0.6199, 0.5155], ["Sc", 0.199, 0.9309, 0.7609], ["O", 0.1356, 0.734, 0.1117], ["Sc", 0.8234, 0.1484, 0.0668], ["O", 0.6798, 0.2598, 0.1187], ["Sc", 0.6691, 0.2107, 0.5519], ["O", 0.5916, 0.8298, 0.0136], ["Sc", 0.1564, 0.3319, 0.4274], ["Sc", 0.0272, 0.352, 0.1738], ["O", 0.3612, 0.833, 0.7341], ["O", 0.8311, 0.8361, 0.7971], ["O", 0.0216, 0.3758, 0.5352], ["Sc", 0.719, 0.9005, 0.6753], ["Sc", 0.7993, 0.2797, 0.8329], ["Sc", 0.3616, 0.1541, 0.9128], ["Ca", 0.4907, 0.6772, 0.6638], ["O", 0.7316, 0.1452, 0.4034], ["O", 0.257, 0.5468, 0.0499], ["Sc", 0.406, 0.1907, 0.4304], ["O", 0.6236, 0.7841, 0.5854], ["Sc", 0.188, 0.6816, 0.9511], ["Sc", 0.0198, 0.4271, 0.9223], ["Sc", 0.1924, 0.5979, 0.2179], ["Ca", 0.9801, 0.786, 0.6739], ["Ca", 0.284, 0.8752, 0.1511], ["O", 0.5157, 0.6374, 0.8623], ["O", 0.8038, 0.2444, 0.6636], ["O", 0.5179, 0.4797, 0.6727], ["O", 0.4042, 0.8052, 0.2924], ["Ca", 0.8354, 0.4338, 0.6027], ["O", 0.9651, 0.4932, 0.077], ["O", 0.5207, 0.4764, 0.3872], ["Sc", 0.4921, 0.9406, 0.342], ["Ca", 0.7276, 0.8537, 0.1823], ["O", 0.7543, 0.452, 0.2286], ["O", 0.4068, 0.0459, 0.2195], ["O", 0.4799, 0.2528, 0.5676], ["Ca", 0.4805, 0.6437, 0.0774], ["Ca", 0.9986, 0.1803, 0.6266], ["O", 0.7933, 0.5946, 0.5003], ["Sc", 0.8176, 0.0005, 0.4254], ["O", 0.8645, 0.7661, 0.0583], ["O", 0.321, 0.0912, 0.7581], ["Ca", 0.9862, 0.5816, 0.4199], ["O", 0.2554, 0.4158, 0.606], ["O", 0.0575, 0.0423, 0.806], ["O", 0.3721, 0.3278, 0.8559], ["O", 0.1443, 0.8886, 0.6048], ["Sc", 0.4367, 0.3929, 0.2525], ["Sc", 0.7317, 0.7555, 0.4511], ["O", 0.8836, 0.9615, 0.2691], ["Sc", 0.665, 0.4248, 0.0605], ["O", 0.6822, 0.0361, 0.1167], ["O", 0.2194, 0.1903, 0.5279], ["Sc", 0.7347, 0.2782, 0.2956], ["O", 0.9202, 0.4306, 0.7795], ["Sc", 0.5143, 0.4543, 0.8384], ["Ca", 0.2151, 0.7166, 0.5331], ["O", 0.3657, 0.5626, 0.242], ["Sc", 0.2703, 0.2578, 0.6879], ["O", 0.3666, 0.2659, 0.1232], ["O", 0.131, 0.229, 0.2721], ["O", 0.8677, 0.69, 0.2944], ["Sc", 0.2501, 0.1387, 0.1741], ["O", 0.8966, 0.236, 0.2195], ["Ca", 0.7246, 0.7158, 0.9141], ["Ca", 0.9602, 0.8998, 0.9363], ["O", 0.6638, 0.9076, 0.3643], ["Ca", 0.4676, 0.9948, 0.653], ["O", 0.6578, 0.0468, 0.605], ["Sc", 0.0013, 0.0916, 0.2665], ["O", 0.5833, 0.914, 0.7974], ["O", 0.1369, 0.6998, 0.3527], ["O", 0.6226, 0.6762, 0.3301], ["O", 0.692, 0.5952, 0.0599], ["Sc", 0.4201, 0.4411, 0.5349], ["O", 0.3295, 0.3451, 0.3823], ["O", 0.6694, 0.3894, 0.8829], ["Sc", 0.8465, 0.6091, 0.1422], ["O", 0.1371, 0.319, 0.0315], ["O", 0.4921, 0.446, 0.0558], ["O", 0.1342, 0.5363, 0.8463], ["O", 0.9862, 0.0829, 0.4457], ["Sc", 0.4546, 0.6502, 0.3611], ["O", 0.7233, 0.3618, 0.4554], ["O", 0.122, 0.2807, 0.772], ["Ca", 0.0122, 0.816, 0.239], ["O", 0.0979, 0.4604, 0.2942], ["O", 0.1107, 0.8047, 0.8456], ["Sc", 0.693, 0.518, 0.3772], ["O", 0.1545, 0.994, 0.2522], ["O", 0.3985, 0.0164, 0.4661], ["O", 0.9216, 0.2715, 0.9604], ["Sc", 0.5389, 0.1495, 0.1437], ["O", 0.2305, 0.0882, 0.0066], ["Sc", 0.3012, 0.3918, 0.0103], ["Sc", 0.0971, 0.469, 0.6826], ["O", 0.3384, 0.7744, 0.9926]]}, "structure_after_r2scan": {"lattice_angstrom": [[11.171, 0.073, 0.239], [0.073, 11.658, 0.028], [0.239, 0.028, 11.515]], "sites_fractional": [["O", 0.8436, 0.862, 0.5451], ["O", 0.9839, 0.0659, 0.0647], ["Ca", 0.1747, 0.015, 0.4569], ["O", 0.0656, 0.6249, 0.5967], ["O", 0.5095, 0.1045, 0.98], ["Sc", 0.0767, 0.1566, 0.9316], ["O", 0.7717, 0.1116, 0.902], ["Sc", 0.6436, 0.9963, 0.9498], ["O", 0.5269, 0.2426, 0.3071], ["Sc", 0.4676, 0.81, 0.8791], ["O", 0.3825, 0.6168, 0.516], ["Sc", 0.2031, 0.9296, 0.7567], ["O", 0.1311, 0.7279, 0.1087], ["Sc", 0.8229, 0.1498, 0.0682], ["O", 0.6765, 0.2622, 0.1198], ["Sc", 0.6693, 0.2165, 0.5512], ["O", 0.5935, 0.8312, 0.0116], ["Sc", 0.1465, 0.3296, 0.4136], ["Sc", 0.0216, 0.3485, 0.1671], ["O", 0.3663, 0.8314, 0.7364], ["O", 0.8314, 0.8416, 0.8046], ["O", 0.0206, 0.3868, 0.5331], ["Sc", 0.7232, 0.9062, 0.6842], ["Sc", 0.8062, 0.2749, 0.8325], ["Sc", 0.3724, 0.1479, 0.8977], ["Ca", 0.4854, 0.6722, 0.6645], ["O", 0.7286, 0.1511, 0.4009], ["O", 0.2609, 0.5418, 0.0391], ["Sc", 0.3989, 0.196, 0.4364], ["O", 0.6145, 0.7979, 0.6021], ["Sc", 0.1874, 0.6801, 0.947], ["Sc", 0.0291, 0.4204, 0.9158], ["Sc", 0.1872, 0.5903, 0.2078], ["Ca", 0.9847, 0.7871, 0.6759], ["Ca", 0.2811, 0.8649, 0.158], ["O", 0.521, 0.6371, 0.8586], ["O", 0.8014, 0.2496, 0.6624], ["O", 0.5321, 0.4786, 0.6687], ["O", 0.3873, 0.8062, 0.3149], ["Ca", 0.8169, 0.4409, 0.6139], ["O", 0.9703, 0.4911, 0.0705], ["O", 0.5243, 0.4775, 0.3794], ["Sc", 0.4823, 0.9415, 0.3421], ["Ca", 0.7249, 0.8566, 0.1889], ["O", 0.7577, 0.4513, 0.2239], ["O", 0.4044, 0.0404, 0.2156], ["O", 0.476, 0.2563, 0.5699], ["Ca", 0.4746, 0.6325, 0.0644], ["Ca", 0.9993, 0.1922, 0.6194], ["O", 0.7841, 0.5988, 0.5094], ["Sc", 0.8048, 0.0035, 0.4382], ["O", 0.864, 0.7658, 0.0643], ["O", 0.3269, 0.0871, 0.7469], ["Ca", 0.9863, 0.5764, 0.4243], ["O", 0.2652, 0.4182, 0.624], ["O", 0.0614, 0.0397, 0.81], ["O", 0.3789, 0.3206, 0.8537], ["O", 0.1491, 0.8894, 0.6011], ["Sc", 0.4349, 0.3925, 0.2564], ["Sc", 0.723, 0.7591, 0.4644], ["O", 0.8797, 0.9555, 0.2799], ["Sc", 0.6717, 0.4221, 0.0544], ["O", 0.6826, 0.0363, 0.1207], ["O", 0.2121, 0.197, 0.5272], ["Sc", 0.7283, 0.2835, 0.2961], ["O", 0.9258, 0.4266, 0.776], ["Sc", 0.5198, 0.4528, 0.8356], ["Ca", 0.2168, 0.7251, 0.513], ["O", 0.3661, 0.5622, 0.2344], ["Sc", 0.2732, 0.2583, 0.6878], ["O", 0.3667, 0.2673, 0.1363], ["O", 0.1278, 0.2244, 0.2703], ["O", 0.8659, 0.6718, 0.2959], ["Sc", 0.2496, 0.133, 0.1682], ["O", 0.8924, 0.2326, 0.2186], ["Ca", 0.7319, 0.7155, 0.9204], ["Ca", 0.9624, 0.9036, 0.9399], ["O", 0.6547, 0.9081, 0.3741], ["Ca", 0.4736, 0.9807, 0.6427], ["O", 0.676, 0.048, 0.5977], ["Sc", 0.9936, 0.0871, 0.2682], ["O", 0.5785, 0.9348, 0.8023], ["O", 0.1347, 0.691, 0.3442], ["O", 0.6213, 0.6818, 0.3393], ["O", 0.6906, 0.5906, 0.0583], ["Sc", 0.4256, 0.4418, 0.5373], ["O", 0.3248, 0.3541, 0.3901], ["O", 0.6774, 0.3885, 0.8779], ["Sc", 0.8483, 0.605, 0.1398], ["O", 0.1414, 0.3148, 0.0301], ["O", 0.4941, 0.4406, 0.0413], ["O", 0.1315, 0.5421, 0.8404], ["O", 0.9791, 0.0859, 0.4495], ["Sc", 0.4505, 0.6468, 0.3572], ["O", 0.7238, 0.3677, 0.4556], ["O", 0.1213, 0.2767, 0.7808], ["Ca", 0.0047, 0.8074, 0.2424], ["O", 0.0926, 0.4543, 0.2869], ["O", 0.1122, 0.8051, 0.8448], ["Sc", 0.7012, 0.5255, 0.3742], ["O", 0.1521, 0.9918, 0.2519], ["O", 0.394, 0.0244, 0.4668], ["O", 0.9214, 0.2727, 0.9649], ["Sc", 0.5362, 0.1515, 0.1464], ["O", 0.2382, 0.0913, 0.9995], ["Sc", 0.3106, 0.3836, 0.0123], ["Sc", 0.0974, 0.4783, 0.6784], ["O", 0.3391, 0.7727, 0.9925]]}, "run_times": ["r²SCAN and HSE06 on the channel's crystal in our DFT code (8 atoms): 8 s on 16 vCPUs (Intel Xeon).", "melt and quench of the insulator on the channel with PET-MAD, 10 runs (281 atoms): 649 to 3,002 s each on 16 vCPUs (AMD EPYC, Intel Xeon).", "r²SCAN relaxation of the stack in our DFT code, 10 runs (377 atoms): 281 to 489 s each on 16 vCPUs (Intel Xeon).", "melt, quench and vibrations of the glass with PET-MAD, on its energy's gradient, 6 runs (108 atoms): 5,181 to 5,277 s each on 4 vCPUs (AMD EPYC).", "r²SCAN relaxation of the glass in our DFT code, 6 runs (108 atoms): 144 to 1,000 s each on 16 vCPUs (AMD EPYC, Intel Xeon).", "levels of the glass in our DFT code, once with HSE06 and twice with dielectric-dependent PBE0, 6 runs (108 atoms): 288 to 733 s each on 16 vCPUs (AMD EPYC, Intel Xeon)."]}